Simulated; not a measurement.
{"formula": "Cs3AcPu2Se6", "space_group": "C2/m", "property": "relaxed structure and formation energy", "method": {"name": "r²SCAN+rVV10", "program": "dft", "known_error": "On compounds of Pa to Cm in our tests, with or without rVV10, it missed over 50 measured formation enthalpies by 0.07 to 0.08 eV per atom and 147 volumes by 2.2% on average."}, "notes": ["A learned potential took the relaxation's first steps, and DFT finished it. No distortion of lower symmetry was looked for, except any that an order of spins or orbitals brings, so the crystal may be unstable against one.", "The values with spin–orbit coupling rest on a further run, with no atom moved and the spins started along c. All the others leave it out. With Pa to Cm we haven't tested the coupling's effect on the formation energy against measurement, and it can differ much between functionals and between programs.", "The hull is built from a list of measured and predicted phases of these elements, in the same method. Most of those were relaxed by a learned potential and then loosely by DFT, which in a few left the potential's cell as it was.", "In our tests the cohesive energies of Th to Cm missed by up to 1 eV per atom.", "The density takes Pu's mass number as 244.", "A label such as Cs1 counts that element's sites, in the structure's order.", "The formation energy is relative to bcc Cs, fcc Ac, distorted δ-Pu (not its usual form, antiferromagnetic in r²SCAN+rVV10, unlike the real metal) and trigonal Se.", "Our list of phases has no other structure of this formula, so none was compared.", "A partly filled 5f shell has several states in r²SCAN, and a calculation can end in one that is up to 0.1 eV per atom above the lowest, with another gap and another ranking of the magnetic orders.", "The moments on plutonium are the spins alone, without the orbital moment, which opposes the spin and is usually as large or larger. The real moments on plutonium, and their order, may be quite different, or they may vanish. With five 5f electrons plutonium's real moment is about 1 μB at most, and with six it is zero, so a larger spin here doesn't mean a larger real moment.", "Actinium and plutonium have no stable isotopes, so this crystal is radioactive.", "Its gap is called direct or indirect in the zone of the magnetic cell, which is 4 times as large as the crystal's primitive cell and folds its bands. r²SCAN puts the filled 5f levels of plutonium too high and the empty ones too low, so the real gap may be much wider than r²SCAN's.", "With spin–orbit coupling a gap in r²SCAN+rVV10 is usually too narrow, so it needn't be nearer the real one than the gap without.", "r²SCAN+rVV10 can choose the wrong magnetic order, or give one to a crystal that really has none."], "caution": "Some of these results are doubtful; see the notes after them.", "structure": {"cell": {"a": 7.664, "b": 13.275, "c": 8.693, "beta": 107.15}, "sites": [["Cs", "2a", 0, 0, 0], ["Cs", "4g", 0, 0.3365, 0], ["Ac", "2d", 0, 0.5, 0.5], ["Pu", "4h", 0, 0.167, 0.5], ["Se", "4i", 0.216, 0, 0.6906], ["Se", "8j", 0.2379, 0.3262, 0.6921]], "relaxed_in": "r²SCAN+rVV10", "before_relaxation": {"source": "a calculated one from the Alexandria database", "space_group": "C2/m", "cell": {"a": 7.703, "b": 13.34, "c": 8.763, "beta": 107.05}, "sites": [["Cs", "2a", 0, 0, 0], ["Cs", "4g", 0, 0.3359, 0], ["Ac", "2d", 0, 0.5, 0.5], ["Pu", "4h", 0, 0.1669, 0.5], ["Se", "4i", 0.2128, 0, 0.6876], ["Se", "8j", 0.2379, 0.3251, 0.6887]]}}, "values": {"formation_energy_eV_per_atom": -1.913, "energy_above_hull_meV_per_atom": 9, "cohesive_energy_eV_per_atom": 4.4, "band_gap_eV": 0.9, "gap_is_direct": true, "least_direct_gap_eV": 0.9, "density_g_per_cm3": 6.24, "volume_Å3_per_atom": 35.21, "magnetic_order": "antiferromagnetic", "kind_of_order_is_decided_in_this_method": true, "net_moment_μB_per_formula_unit": 0.0, "formation_energy_with_spin_orbit_eV_per_atom": -1.899, "band_gap_with_spin_orbit_eV": 0.77, "dimensions_of_bonding": 3, "is_polar": false, "nearest_neighbours_Å": {"Pu–Se": 2.96, "Ac–Se": 3.1, "Cs–Se": 3.55}, "neighbours": {"Cs1": "6 Se (2 at 3.55 and 4 at 3.65 Å) [CsSe₆ octahedron, angles 74 to 106°]", "Cs2": "6 Se (2 at 3.56, 2 at 3.64 and 2 at 3.66 Å) [CsSe₆ octahedron, angles 74 to 107°]", "Ac": "6 Se at 3.10 Å [AcSe₆ octahedron, angles 84 to 96°]", "Pu": "6 Se (4 at 2.96 and 2 at 2.97 Å) [PuSe₆ octahedron, angles 83 to 94°]", "Se1": "2 Pu at 2.96 Å, 1 Ac at 3.10 Å and 3 Cs (1 at 3.55 and 2 at 3.64 Å)", "Se2": "2 Pu at 2.96 and 2.97 Å, 1 Ac at 3.10 Å and 3 Cs (1 at 3.56, 1 at 3.65 and 1 at 3.66 Å)"}, "lowest_mixture_of_other_formulas": [{"formula": "CsPuSe2", "space_group": "P6_3/mmc", "share_of_atoms": 0.667, "formation_energy_eV_per_atom": -1.832, "structure_is_from": "Alexandria"}, {"formula": "CsAcSe2", "space_group": "R-3m", "share_of_atoms": 0.333, "formation_energy_eV_per_atom": -2.103, "structure_is_from": "Alexandria"}], "energy_above_that_mixture_meV_per_atom": 9}, "notes_on_the_results": {"notes": ["Through its 6 Se, Ac shares edges with 6 Pu. Through its 6 Se, Pu shares edges with 3 Ac and 3 Pu. That count leaves out Cs.", "In its magnetic order, a distortion shifts atoms by up to 0.02 Å, which is averaged out in the structure that is given.", "Its band edges weren't searched for again with spin–orbit coupling, so its gap with that may be too wide."]}, "run_times": {"relaxation_and_ground_state": ["The learned potential PET-OMat, first guess at the structure, which DFT may not use (12 atoms): 10 s on 4 vCPUs (AMD EPYC).", "r²SCAN+rVV10 single point (12 atoms, 3×3×3 k-mesh, spin-polarised): 3.6 min on 4 vCPUs (Intel Xeon).", "r²SCAN+rVV10 single point, 14 runs (spin-polarised): from 24 s (12 atoms, 48 k-points, light settings) to 9.1 min (48 atoms, 16 k-points, light settings) on 16 vCPUs, summing to 31 min.", "r²SCAN+rVV10 relaxation, 5 runs (spin-polarised): from 2.5 min (24 atoms, 80 k-points, 2 steps) to 12 min (12 atoms, 48 k-points, 8 steps) on 16 vCPUs, summing to 30 min.", "r²SCAN+rVV10 relaxation, 2 runs (48 atoms, spin-polarised): 23 min (40 k-points, 2 steps) and 1.7 h (12 k-points, 7 steps) on 32 vCPUs (Intel Xeon).", "r²SCAN+rVV10 relaxation, with its SCF unconverged (48 atoms, 12 k-points, spin-polarised): 16 min on 16 vCPUs (Intel Xeon).", "r²SCAN+rVV10 single point with band energies, 2 runs (48 atoms, 40 k-points, spin-polarised): 19 min (bands at 62 k-points) and 36 min (bands at 54 k-points) on 32 vCPUs (Intel Xeon).", "r²SCAN+rVV10 single point with band energies (48 atoms, 8 k-points, bands at 12 k-points, spin-polarised): 16 min on 16 vCPUs (Intel Xeon).", "r²SCAN+rVV10+SOC single point with band energies, with its SCF unconverged, 2 runs (48 atoms, 8 k-points, bands at 12 k-points): 2.3 to 3.6 h each on 32 vCPUs (Intel Xeon).", "r²SCAN+rVV10+SOC single point with band energies (48 atoms, 8 k-points, bands at 12 k-points): 2.9 h on 32 vCPUs (Intel Xeon).", "Together these used 406 vCPU-hours."]}}